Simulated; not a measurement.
{"formula": "CHKN2", "space_group": "P2_12_12_1", "property": "band gap", "method": {"name": "HSE06, without phonons or spin–orbit coupling, but for the values that name the coupling", "program": "dft"}, "structure": {"cell": {"a": 7.059, "b": 8.863, "c": 8.89}, "sites": [["K", "4a", 0.0087, 0.2463, 0.1452], ["K", "4a", 0.2384, 0.106, 0.5094], ["C", "4a", 0.0185, 0.2548, 0.8097], ["C", "4a", 0.2291, 0.4413, 0.4951], ["N", "4a", 0.114, 0.4335, 0.3972], ["N", "4a", 0.1152, 0.8499, 0.703], ["N", "4a", 0.1324, 0.1574, 0.8301], ["N", "4a", 0.1371, 0.5607, 0.0908], ["H", "4a", 0.0752, 0.9533, 0.7442], ["H", "4a", 0.1729, 0.5209, 0.1955]], "relaxed_in": "r²SCAN+rVV10", "starting_structure": "a measured one from the Crystallography Open Database"}, "values": {"band_gap_eV": 5.34, "gap_type": "direct", "valence_top_at": "Γ", "conduction_bottom_at": "Γ", "least_direct_gap_eV": 5.34, "band_gap_with_spin_orbit_eV": 5.34}, "ground_state": {"method": "r²SCAN+rVV10", "program": "dft", "energy_above_hull_meV_per_atom": 21, "band_gap_eV": 4.4, "magnetic_order": "none"}, "notes_on_the_results": {"notes": ["Spin–orbit coupling doesn't change the gap in r²SCAN on this structure, and so is taken not to change HSE06's."], "on_the_method": {"known_error": "In our tests on crystals other than halides to which it gave 4 to 6 eV, HSE06 missed 14 measured band gaps by 0.4 eV on average, nearly always too narrow, and 28 edges of absorption by as much, either way."}}, "run_times": {"this_property": ["HSE06 single point with band energies (40 atoms, 3×3×3 k-mesh, bands at 7 k-points): 88 s on 16 vCPUs (AMD EPYC).", "r²SCAN single point (40 atoms, 16 k-points): 22 s on 4 vCPUs (AMD EPYC).", "r²SCAN single point (40 atoms, 72 k-points): 19 s on 16 vCPUs (AMD EPYC).", "r²SCAN single point with band energies (40 atoms, 16 k-points, bands at 39 k-points): 23 s on 16 vCPUs (AMD EPYC).", "r²SCAN single point with band energies (40 atoms, 16 k-points, bands at 4 k-points): 24 s on 4 vCPUs (AMD EPYC).", "r²SCAN+SOC single point with band energies (40 atoms, 16 k-points, with a search for the band edges over many further k-points): 2.8 min on 16 vCPUs (AMD EPYC).", "Together these used 82 vCPU-minutes.", "Of these, the runs added for a study of the band edges with spin–orbit coupling (methods run: r²SCAN, r²SCAN+SOC) used 59 vCPU-minutes.", "A calculation may also rest on runs that weren't added for it."]}}